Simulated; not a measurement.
{"material": "amorphous SiO₂/largely crystalline HfO₂ with an oxide layer of 75% Sr and 25% Ta", "family": "dipole layers between amorphous silica and largely crystalline hafnia", "design": {"dopant": "Sr", "codopant": "Ta", "share": 25}, "added_cations_1e14_per_cm2": {"Sr": 5.44, "Ta": 1.81}, "method": "Learned potentials made this structure. NEP89 quenched the two films, and PET-MAD relaxed them, and then, with every mass set to 25 u, melted the middle of the stack at 5000 K, held it at 3200 K for 4.5 ps, cooled it to 1400 K in 9 ps and then to 100 K, and relaxed it. r²SCAN at 500 eV (PAW, Γ point, dipole correction) then relaxed it for up to 12 steps, towards 0.12 eV/Å. Atoms tagged 0 stayed where the potentials put them, and those tagged 2 moved as one body. The undoped stacks' and crystalline oxides' values were calculated beforehand in the DFT code, with the same PAW files. A threshold shift is the vacuum step of a blank, which is the same stack with a layer of HfO₂, less this stack's.", "check_against_measurements": "This method missed its check: for six elements, differences between mean shifts were 0.32 V off, where 0.25 was allowed and predicting no change gives 0.44. That supports a large change's direction, and not its size. The other quantities are unchecked. Measured with Sr alone, in other stacks: the most negative of five caps of unknown dose (Kirsch et al., Applied Physics Letters, 2008), whose shifts were 0.25 to 0.6 V in size (Sivasubramani et al., VLSI Symposium 2007).", "limits": "There is no silicon channel, gate metal or fixed charge, and the layer was put at the interface by hand. The potentials have no explicit long-range electrostatics. PET-MAD's energies favour large dipoles more than r²SCAN's do, so it probably exaggerates differences between layers. The slab's free faces can set its gap. The melt's height is fixed by an assumed volume for each oxide, which the added thickness mostly repeats.", "note": "This is one small glass. Its step scatters from glass to glass by 0.6 to 1.2 V, depending on the layer, so only the mean of many is a prediction. A state's shares are as the DFT code divides it among the atoms, and another division would give other shares.", "zero_of_the_shifts": "The blank only adds HfO₂ to HfO₂, which should shift nothing, yet its vacuum step lies 0.26 ± 0.05 V from that of the stack with no layer, for an unknown cause. So the zero of these shifts is unsure by about that much, and those from the blank were mostly more negative than the measured ones.", "threshold_shift_of_all_cells_V": {"mean": -0.908, "standard_error": 0.078, "cells": 128, "mean_from_the_stack_with_no_layer": -0.643}, "r2SCAN": {"vacuum_step_hafnia_less_silica_eV": -1.153, "slab_gap_eV": 3.594, "highest_filled_state_shares": {"Si": 0.04, "O": 0.94, "Hf": 0.0, "Sr": 0.02, "Ta": 0.0}, "lowest_empty_state_shares": {"Si": 0.01, "O": 0.35, "Hf": 0.07, "Sr": 0.01, "Ta": 0.56}, "threshold_shift_V": -0.266, "largest_force_left_eV_per_angstrom": 0.09, "dopants": {"Sr": {"effective_coordination_number": 5.86, "oxygen_bond_angstrom": 2.559, "share_of_its_oxygens_on_Si": 0.52, "share_of_its_oxygens_on_Hf": 0.52}, "Ta": {"effective_coordination_number": 4.6, "oxygen_bond_angstrom": 1.929, "share_of_its_oxygens_on_Si": 0.5, "share_of_its_oxygens_on_Hf": 0.4}}, "Si_O_Si_bridges": 42, "oxygens_on_one_Si": 12, "O_O_bonds": 0}, "structure_from_the_learned_potentials": {"cell_angstrom": [10.5, 10.5, 29.0], "elements": "Si O O Si Si Si Si O O Si Si O Si O O O O O O Si O O Si O O O O Si O Si O Si O O O O O O Si O O O Si O Si O Si Si O Si O Si Si O O Si O O O O O O O Si O Si O O O O O O O O O Hf Hf Hf O O O Hf O Hf O Hf O Hf Hf Hf O O O Hf O O Hf Hf O O Hf Hf O O O Hf O O Hf O O Hf O O O O O Hf Hf O O Hf O O Hf O O Hf Hf O O O O O O O O O O O Hf O O O O Sr O Sr Ta O O Sr Ta O O Sr Sr O O O Sr O O", "tags": "0001100000110101011101100110010111110111010011111000110111100100101010101212122222122221221121121121212111221112112121221122122221112112112111221111111111111111111", "positions_angstrom": [[0.76, 0.581, 5.795], [4.452, 4.374, 7.961], [8.65, 3.185, 6.684], [2.825, 2.005, 13.738], [8.54, 5.253, 9.897], [4.683, 7.5, 6.494], [5.706, 1.906, 5.888], [0.191, 9.733, 6.502], [2.17, 0.05, 5.143], [8.631, 1.666, 6.095], [9.847, 7.289, 11.864], [4.82, 6.981, 10.294], [9.533, 9.768, 7.644], [1.343, 4.991, 16.265], [4.379, 6.017, 5.882], [7.864, 5.058, 13.37], [1.183, 1.844, 6.72], [6.468, 7.904, 12.943], [9.455, 6.006, 10.981], [7.347, 3.889, 12.378], [5.341, 3.475, 5.623], [5.693, 10.131, 9.13], [5.394, 3.667, 14.497], [3.704, 10.429, 7.398], [3.813, 7.754, 7.85], [9.514, 0.883, 11.308], [0.907, 7.416, 11.746], [9.352, 4.511, 7.288], [2.787, 3.875, 5.984], [1.357, 4.67, 14.664], [4.206, 8.718, 5.504], [9.058, 5.626, 14.271], [10.234, 10.056, 9.132], [8.712, 6.021, 15.776], [8.18, 2.568, 12.76], [7.55, 4.3, 10.805], [7.197, 1.58, 5.345], [7.745, 0.033, 13.156], [3.199, 4.383, 9.059], [8.874, 8.56, 11.739], [8.646, 0.603, 7.337], [3.304, 3.684, 10.539], [1.56, 3.396, 6.932], [2.054, 3.38, 8.477], [3.551, 7.284, 9.377], [2.993, 1.76, 12.178], [2.066, 8.576, 11.575], [2.814, 2.089, 10.584], [2.602, 8.415, 10.041], [7.62, 7.162, 7.643], [9.89, 1.242, 5.102], [4.726, 0.668, 8.428], [8.924, 1.127, 12.783], [4.262, 2.392, 14.462], [8.622, 8.436, 7.64], [0.308, 0.34, 10.468], [7.604, 6.508, 9.205], [3.848, 1.386, 9.6], [9.99, 1.094, 14.009], [9.582, 4.357, 8.884], [0.354, 4.46, 6.653], [1.154, 9.935, 11.517], [4.675, 0.869, 5.168], [4.265, 4.461, 6.337], [1.29, 1.618, 10.209], [3.661, 10.243, 5.772], [2.675, 5.885, 9.264], [8.454, 5.859, 7.059], [7.31, 8.481, 15.451], [5.608, 1.663, 7.505], [6.611, 3.203, 15.417], [6.298, 7.531, 6.756], [7.257, 10.304, 18.243], [6.595, 1.542, 23.896], [9.653, 9.422, 17.911], [5.157, 1.541, 22.37], [6.248, 1.514, 18.749], [10.412, 5.036, 22.366], [6.269, 10.29, 22.083], [9.04, 5.035, 23.834], [3.743, 6.796, 21.891], [10.407, 1.54, 22.367], [2.363, 5.038, 19.808], [5.154, 8.542, 22.376], [3.741, 10.294, 21.888], [7.742, 10.289, 23.468], [9.001, 3.281, 21.883], [3.585, 6.751, 19.712], [7.745, 6.789, 23.468], [7.746, 3.286, 23.466], [4.779, 7.124, 18.057], [4.828, 5.063, 20.186], [3.784, 8.546, 23.848], [0.974, 5.046, 18.328], [10.204, 8.565, 20.204], [8.995, 6.791, 21.884], [3.415, 10.341, 19.847], [8.726, 10.162, 19.756], [1.343, 8.541, 23.895], [2.127, 6.847, 18.121], [2.492, 6.791, 23.473], [8.702, 3.364, 19.708], [6.278, 3.289, 22.075], [10.133, 3.38, 18.211], [10.138, 1.389, 20.089], [3.625, 3.366, 19.745], [1.029, 3.288, 22.075], [6.601, 5.037, 23.896], [0.942, 1.719, 18.628], [4.727, 10.376, 18.228], [10.169, 5.104, 20.157], [2.494, 3.289, 23.469], [2.173, 5.796, 13.925], [4.896, 8.577, 20.258], [1.021, 6.791, 22.082], [1.896, 10.42, 18.379], [1.019, 10.292, 22.082], [8.861, 7.94, 16.638], [2.49, 10.292, 23.472], [9.036, 8.541, 23.838], [7.506, 7.297, 17.96], [6.063, 8.635, 18.642], [3.785, 1.541, 23.844], [3.75, 3.287, 21.887], [8.748, 6.743, 19.75], [6.27, 6.792, 22.084], [1.348, 5.038, 23.895], [10.406, 8.542, 22.368], [5.161, 5.038, 22.371], [7.572, 8.513, 20.109], [7.666, 5.084, 19.603], [2.295, 0.65, 14.528], [8.992, 10.292, 21.881], [10.091, 6.801, 18.096], [4.916, 1.524, 20.294], [6.596, 8.54, 23.898], [2.201, 3.204, 18.104], [7.66, 1.514, 20.165], [1.343, 1.544, 23.897], [0.371, 1.16, 16.612], [0.991, 8.529, 18.502], [4.836, 2.933, 18.138], [3.789, 5.04, 23.84], [9.035, 1.536, 23.841], [9.415, 7.022, 13.485], [8.928, 2.747, 15.933], [10.238, 4.528, 14.262], [4.269, 6.231, 12.57], [0.628, 10.384, 15.287], [2.412, 1.65, 20.081], [1.444, 8.982, 16.259], [3.541, 1.47, 16.662], [7.914, 8.705, 13.651], [2.422, 8.53, 19.977], [1.826, 3.157, 14.256], [6.545, 8.64, 10.547], [6.233, 4.973, 17.457], [5.785, 3.788, 12.845], [4.767, 5.061, 15.012], [3.155, 8.387, 12.697], [3.111, 6.949, 15.845], [9.664, 9.156, 14.965], [7.563, 2.887, 18.04]]}, "structure_after_r2SCAN": {"cell_angstrom": [10.5, 10.5, 29.0], "elements": "Si O O Si Si Si Si O O Si Si O Si O O O O O O Si O O Si O O O O Si O Si O Si O O O O O O Si O O O Si O Si O Si Si O Si O Si Si O O Si O O O O O O O Si O Si O O O O O O O O O Hf Hf Hf O O O Hf O Hf O Hf O Hf Hf Hf O O O Hf O O Hf Hf O O Hf Hf O O O Hf O O Hf O O Hf O O O O O Hf Hf O O Hf O O Hf O O Hf Hf O O O O O O O O O O O Hf O O O O Sr O Sr Ta O O Sr Ta O O Sr Sr O O O Sr O O", "tags": "0001100000110101011101100110010111110111010011111000110111100100101010101212122222122221221121121121212111221112112121221122122221112112112111221111111111111111111", "positions_angstrom": [[0.76, 0.581, 5.795], [4.452, 4.374, 7.961], [8.65, 3.185, 6.684], [2.861, 1.904, 13.626], [8.529, 5.238, 9.862], [4.683, 7.5, 6.494], [5.706, 1.906, 5.888], [0.191, 9.733, 6.502], [2.17, 0.05, 5.143], [8.631, 1.666, 6.095], [9.855, 7.242, 11.821], [4.867, 6.957, 10.23], [9.533, 9.768, 7.644], [1.4, 4.912, 16.008], [4.379, 6.017, 5.882], [7.853, 4.97, 13.244], [1.183, 1.844, 6.72], [6.453, 7.85, 12.866], [9.453, 5.961, 10.95], [7.357, 3.791, 12.254], [5.341, 3.475, 5.623], [5.68, 10.132, 9.137], [5.462, 3.556, 14.347], [3.704, 10.429, 7.398], [3.813, 7.754, 7.85], [9.496, 0.789, 11.209], [0.913, 7.372, 11.718], [9.352, 4.511, 7.288], [2.787, 3.875, 5.984], [1.411, 4.554, 14.426], [4.206, 8.718, 5.504], [9.081, 5.495, 14.116], [10.282, 9.994, 9.104], [8.785, 5.79, 15.65], [8.221, 2.495, 12.638], [7.53, 4.254, 10.7], [7.197, 1.58, 5.345], [7.736, -0.022, 13.103], [3.198, 4.385, 9.055], [8.895, 8.518, 11.686], [8.646, 0.603, 7.337], [3.29, 3.684, 10.533], [1.56, 3.396, 6.932], [2.054, 3.38, 8.477], [3.567, 7.272, 9.366], [3.048, 1.663, 12.074], [2.084, 8.522, 11.596], [2.803, 2.085, 10.528], [2.648, 8.398, 10.071], [7.62, 7.162, 7.643], [9.89, 1.242, 5.102], [4.726, 0.668, 8.428], [8.928, 1.04, 12.687], [4.29, 2.333, 14.322], [8.622, 8.436, 7.64], [0.334, 0.279, 10.441], [7.603, 6.514, 9.199], [3.846, 1.432, 9.536], [10.047, 1.004, 13.862], [9.582, 4.357, 8.884], [0.354, 4.46, 6.653], [1.169, 9.888, 11.52], [4.675, 0.869, 5.168], [4.265, 4.461, 6.337], [1.287, 1.577, 10.174], [3.661, 10.243, 5.772], [2.677, 5.887, 9.263], [8.454, 5.859, 7.059], [7.416, 8.326, 15.378], [5.608, 1.663, 7.505], [6.692, 3.04, 15.215], [6.298, 7.531, 6.756], [7.506, 10.194, 17.985], [6.868, 1.42, 23.621], [9.855, 9.261, 17.681], [5.43, 1.419, 22.095], [6.509, 1.397, 18.491], [10.686, 4.914, 22.091], [6.543, 10.168, 21.808], [9.313, 4.913, 23.559], [4.017, 6.674, 21.616], [10.68, 1.418, 22.092], [2.618, 4.915, 19.544], [5.428, 8.42, 22.101], [4.015, 10.172, 21.613], [8.016, 10.167, 23.193], [9.275, 3.159, 21.608], [3.838, 6.629, 19.436], [8.018, 6.667, 23.193], [8.019, 3.164, 23.191], [5.015, 7.02, 17.784], [5.086, 4.943, 19.892], [4.057, 8.424, 23.573], [1.197, 4.921, 18.089], [10.464, 8.436, 19.943], [9.268, 6.669, 21.608], [3.672, 10.211, 19.58], [8.966, 10.035, 19.499], [1.616, 8.419, 23.62], [2.364, 6.72, 17.859], [2.766, 6.669, 23.198], [8.946, 3.243, 19.457], [6.552, 3.167, 21.8], [10.371, 3.252, 17.97], [10.397, 1.262, 19.83], [3.875, 3.248, 19.467], [1.302, 3.166, 21.8], [6.874, 4.915, 23.621], [1.185, 1.602, 18.37], [4.979, 10.232, 17.958], [10.433, 4.986, 19.888], [2.768, 3.166, 23.194], [2.295, 5.602, 13.658], [5.153, 8.458, 19.985], [1.295, 6.668, 21.807], [2.16, 10.297, 18.081], [1.293, 10.17, 21.807], [9.097, 7.774, 16.435], [2.764, 10.17, 23.197], [9.309, 8.419, 23.563], [7.759, 7.152, 17.765], [6.31, 8.512, 18.369], [4.059, 1.419, 23.569], [4.024, 3.165, 21.612], [8.987, 6.623, 19.506], [6.544, 6.67, 21.81], [1.622, 4.916, 23.62], [10.68, 8.419, 22.093], [5.435, 4.916, 22.096], [7.818, 8.404, 19.86], [7.92, 4.959, 19.391], [2.394, 0.526, 14.394], [9.265, 10.169, 21.606], [10.33, 6.67, 17.838], [5.174, 1.39, 20.023], [6.869, 8.418, 23.623], [2.434, 3.091, 17.823], [7.909, 1.402, 19.912], [1.616, 1.422, 23.622], [0.445, 1.001, 16.435], [1.237, 8.403, 18.249], [5.069, 2.789, 17.872], [4.062, 4.918, 23.565], [9.309, 1.414, 23.566], [9.393, 6.942, 13.418], [9.096, 2.681, 15.725], [10.304, 4.461, 13.97], [4.37, 6.091, 12.434], [0.704, 10.261, 15.098], [2.671, 1.525, 19.796], [1.509, 8.805, 16.014], [3.812, 1.271, 16.455], [7.912, 8.636, 13.574], [2.673, 8.412, 19.71], [1.803, 3.0, 14.115], [6.567, 8.639, 10.513], [6.456, 4.887, 17.214], [5.795, 3.666, 12.686], [4.894, 4.974, 14.851], [3.142, 8.29, 12.743], [3.232, 6.854, 15.551], [9.719, 9.07, 14.77], [7.799, 2.792, 17.795]]}, "run_times": ["melt and quench of 2 cells with the learned potential PET-MAD, 64 runs (163 atoms): 2,571 to 5,003 s each on 4 vCPUs (AMD EPYC, Intel Xeon).", "r²SCAN relaxation, 128 runs (163 atoms): 130 to 856 s each on 16 vCPUs (AMD EPYC, Intel Xeon).", "HSE06 single point, 4 runs (163 atoms): 419 to 709 s each on 16 vCPUs (AMD EPYC, Intel Xeon)."]}